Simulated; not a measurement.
{"material": "amorphous Sb₅₀S₂₈Te₂₂", "family": "selector and phase-change alloys", "design": {"base": "Sb", "second": "S", "second_percent": 28, "third": "Te", "third_percent": 22, "fourth": null, "fourth_percent": 0}, "nominal_atomic_percent": {"S": 28.0, "Sb": 50.0, "Te": 22.0}, "method": "A learned potential (a NEP) cooled 6 melts of about 100 atoms (starting temperature 1200 K) at 0.7 to 2.1 K/ps, under 0.3 GPa, and another, PET-MAD, annealed them. r²SCAN+rVV10 then relaxed each glass's atoms and volume at 0 K. The melts were cooled under a load, which was chosen to bring six trial glasses near their measured densities. So fast a quench leaves more disorder than a real glass has, and the composition may really crystallise or unmix. VASP then calculated the cells in r²SCAN+rVV10 at one k-point, without spin. A cell counts as relaxed if no force is over 0.15 eV/Å. A learned potential proposes how the ions follow a strain or a field, and directions in which it slides are pinned. That can leave one cell's modulus a fifth too high. The moduli are Voigt's averages, an upper bound. Neighbours are counted within 0.4 Å of the sum of their covalent radii but not across four-membered rings, and their means are over the atoms. The mean bond length averages each kind of bond's median. The formation energy is from the elements' crystals and molecules, whose runs had their own cutoff and k-meshes, with no correction. The electrons' responses are plain r²SCAN's. The spectrum is of independent electrons on a finer mesh, with the empty bands raised by HSE06's shift. Tauc's line is fitted where α is 100,000 to 400,000 per cm. The index is at 1550 nm, from that spectrum alone. The index leaves out the defects' absorption, below the Tauc gap or under 0.25 eV in r²SCAN. A nearly gapless cell's index can be a fifth from the others'.", "check_against_measurements": {"summary": "Against measurements on chalcogenide films and glasses, this method's mean error, and its root-mean-square error in a change, were: density 3% low and 4% (32 cases, and 1 with no value); Young's modulus 14% low and 20% (32 cases); index 7% high and 11% (18 cases); dielectric constant κ 4% high and 24% (8 cases, and 2 with no value); Tauc gap 22% low and 29% (27 cases). Over amorphous materials of all sorts, they were 1% high and 2% for 50 bond lengths, and 1% high and 13% for 53 coordination numbers. Between like materials the Tauc gap did no better than predicting no change. There were too few cases to judge dielectric constant κ. No formation energy or thermal conductivity was compared.", "properties": {"density": {"bar": "met", "least_change_taken_as_resolved": "10%"}, "Young's modulus": {"bar": "missed, with an error in a change of 20%, against a bar of 13% and 44% for predicting no change", "least_change_taken_as_resolved": "22%"}, "refractive index": {"bar": "missed, with an error in a change of 11%, against a bar of 3.5% and 22% for predicting no change", "least_change_taken_as_resolved": "13%"}, "mean bond length": {"bar": "missed, with an error in a change of 2.7% among films, against a bar of 2% and 22% for predicting no change", "least_change_taken_as_resolved": "4%"}, "mean coordination number": {"bar": "missed, with an error in a change of 13% (15% among films), against a bar of 10% and 69% for predicting no change", "least_change_taken_as_resolved": "17%"}}, "failed": {"Tauc gap, between like materials": "an error in a change of 29%, against a bar of 9% and 24% for predicting no change"}}, "remarks": ["Tauc's line is fitted to the cells' mean r²SCAN spectrum of independent electrons, raised by that much, where α is 100,000 to 400,000 cm⁻¹."], "density_g_per_cm3": {"mean": 5.188, "standard_error": 0.021, "cells": 6}, "youngs_modulus_gpa": {"mean": 21.661, "standard_error": 0.616, "cells": 6}, "refractive_index": {"mean": 4.291, "standard_error": 0.222, "cells": 4}, "static_dielectric_constant": {"mean": 33.861, "standard_error": 3.085, "cells": 2}, "tauc_gap_ev": {"mean": 0.791, "standard_error": 0.073, "cells": 4}, "mean_coordination": {"mean": 2.623, "standard_error": 0.016, "cells": 6}, "mean_bond_length_angstrom": {"mean": 2.718, "standard_error": 0.002, "cells": 6}, "formation_energy_ev_per_atom": {"mean": -0.066, "standard_error": 0.001, "cells": 6}, "reuss_lower_bound_on_youngs_modulus_gpa": 19.525, "neighbours": {"S": {"Sb": {"number": 2.107, "median_distance_angstrom": 2.498}}, "Sb": {"S": {"number": 1.18, "median_distance_angstrom": 2.498}, "Sb": {"number": 1.04, "median_distance_angstrom": 2.929}, "Te": {"number": 0.923, "median_distance_angstrom": 2.881}}, "Te": {"Sb": {"number": 2.098, "median_distance_angstrom": 2.881}}}, "spectrum": {"note": "Near and below the gap it includes the defect states that so fast a quench leaves.", "photon_energy_ev": [0.3, 0.8, 1.3, 1.8, 2.3, 2.8, 3.3, 3.8], "epsilon_2": [0.0, 3.552, 5.82, 11.392, 15.15, 16.5, 16.356, 14.534]}, "notes_on_the_results": {"remarks": ["1 of the 6 melts showed Bragg peaks at first, and ended amorphous only when cooled again, faster.", "Cell 1 gave no response to a field. The electrons didn't reach self-consistency.", "Cell 4 gave no response to a field. The electrons didn't reach self-consistency.", "HSE06's highest filled and lowest empty levels at Γ, which may be a defect's, lie 1.07, 1.14, 0.78, 0.96 eV apart in the cells. It puts the six levels on each side of the gap 0.30 eV further apart, on average, than r²SCAN does.", "The cells' own indices are 4.047, 3.949, 4.999, 4.239, and those cells' mean density is 5.171 g/cm³.", "These cells' mean spectrum absorbs at the index's wavelength (α is about 30,000 cm⁻¹), so that figure is the real part."]}, "run_times": ["melt and quench on a learned NEP in LAMMPS, and an anneal on PET-MAD-S 1.6, 6 runs (100 atoms): 879 to 1,109 s each on 4 vCPUs (AMD EPYC).", "r²SCAN+rVV10 relaxation in VASP, 6 runs (100 atoms): 1,063 to 1,479 s each on 16 vCPUs (AMD EPYC, Intel Xeon).", "r²SCAN response to a field in VASP, with no result, 2 runs: 6,597 to 9,078 s each on 16 vCPUs (AMD EPYC).", "r²SCAN+rVV10 elastic constants in VASP, 6 runs (100 atoms): 1,100 to 3,497 s each on 16 vCPUs (AMD EPYC, Intel Xeon).", "HSE06 levels in VASP, 4 runs (100 atoms): 159 to 225 s each on 16 vCPUs (AMD EPYC, Intel Xeon).", "r²SCAN optical spectrum in VASP, 4 runs (100 atoms): 508 to 716 s each on 16 vCPUs (AMD EPYC, Intel Xeon).", "r²SCAN response to a field in VASP, 2 runs (100 atoms): 4,862 to 5,898 s each on 16 vCPUs (AMD EPYC, Intel Xeon).", "r²SCAN+rVV10 force constants in VASP, 2 runs (100 atoms): 653 to 887 s each on 16 vCPUs (AMD EPYC)."]}